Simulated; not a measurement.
{"formula": "YbHCl", "space_group": "P4/nmm", "property": "large polarons", "method": {"name": "r²SCAN, by Fröhlich's model and Feynman's solution of it, from the band masses, the Born charges and the vibrations at Γ", "program": "dft", "known_error": "In our tests on six simple semiconductors and halides, the electrons' coupling lay within 20% of the value that follows from measurements in five (listed by Devreese, arXiv:cond-mat/0004497) and was half of it in CuCl (whose measured phonon we took from memory), and holes, edges of d or f bands and compounds of Pb, Bi or Po weren't tested."}, "notes": ["Masses are in electron masses, at the polar phonons' energy from each band edge, and α is the Fröhlich coupling. The model leaves out short-range forces, which can trap a carrier whatever its α.", "Here k is in the reciprocal vectors of the cell that is given.", "The remaining notes are on the crystal's structure and ground state.", "r²SCAN binds trivalent Yb too weakly, by about 0.6 eV for each Yb atom beyond its usual error, and divalent YbCl₂ by 0.4, in our tests against measurement.", "r²SCAN puts ytterbium's filled 4f states too high, so the real gap may be much wider than r²SCAN's.", "The ground state's two gaps alone don't show whether spin–orbit coupling has inverted the bands.", "With spin–orbit coupling a gap in r²SCAN is usually too narrow, unless the bands are inverted, so it needn't be nearer the real one than the gap without."], "caution": "Some of these results are doubtful; see the notes after them.", "values": {"electron_frohlich_coupling": 1.32, "electron_polaron_binding_meV": 46, "electron_polaron_mass_m_e": 0.74, "hole_frohlich_coupling": null, "hole_polaron_binding_meV": null, "hole_polaron_mass_m_e": null, "mean_longitudinal_polar_phonon_meV": 35}, "structure": {"origin_choice": 2, "cell": {"a": 3.76, "c": 6.861}, "sites": [["Yb", "2c", 0.25, 0.25, 0.1918], ["H", "2a", 0.75, 0.25, 0], ["Cl", "2c", 0.25, 0.25, 0.651]], "relaxed_in": "r²SCAN", "starting_structure": "a calculated one from the Materials Project"}, "ground_state": {"method": "r²SCAN", "program": "dft", "energy_above_hull_meV_per_atom": 0, "magnetic_order": "none"}, "notes_on_the_results": {"notes": ["ε∞ is 5.80 and ε₀ is 10.6, and 1/ε∞ − 1/ε₀, as a mean over directions, is 0.0782. The longitudinal polar modes that screen most lie between 21 and 116 meV. One mean stands for them only roughly.", "Electrons, at Z: the conductivity mass is 0.58, and α uses ⟨√m⟩² = 0.60. Summed over the polar modes, α is 1.32, and with a mean phonon of 34 meV the length √(ħ/2mω) is 13.5 Å. The polaron is bound by 46.3 meV, and its mass is 0.74.", "Holes, at a point near k = (0.31, 0, 0): the conductivity mass is 18, and α uses ⟨√m⟩² = 33, over 2 bands. Summed over the polar modes, α is 9.58, and with a mean phonon of 35 meV the length √(ħ/2mω) is 1.8 Å. The polaron is bound by 438 meV, and its mass is 1500. The bands' mixing, which is left out, would make the polaron heavier. The polaron's binding and mass are unsure, since so strongly coupled a carrier may well trap itself and hop, which a large polaron's model doesn't describe. None of these numbers for the holes counts as a value, since in some directions their band turns back short of the energy at which its mass is fitted, which can make the conductivity mass several times too light, and since in r²SCAN another valley at Z, or a flat stretch of the band, lies within 0.05 eV of their edge, and the model leaves that out.", "A semilocal functional puts the filled 4f levels of Yb too high, which tends to make the screening too strong. A hole in those levels may really stay on one atom, which the model leaves out.", "With so narrow a calculated gap, ε∞ and a light band's mass can be far off, and the polarons' values with them.", "Spin–orbit coupling more than halves the gap in r²SCAN, so these values, which leave it out, may be far off."]}, "run_times": {"this_property": ["r²SCAN DFPT Γ-point phonons, permittivity and Born charges with their ground state (6 atoms, 384 k-points, 1,536-point k-mesh for the field's response in a reduced basis, 3,240-point k-mesh for the sum of the electric susceptibility): 2.5 min on 16 vCPUs (AMD EPYC).", "r²SCAN single point with band energies, 5 runs (6 atoms, 216 k-points): from 6 s (bands at 1 k-point) to 10 s (bands at 99 k-points) on 4 vCPUs (AMD EPYC), summing to 38 s.", "Together these used 42 vCPU-minutes."]}}